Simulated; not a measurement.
{"formula": "Mn2NbAl", "space_group": "Fm-3m", "property": "surface energy and work function", "of": {"face": "(1 1 0)", "termination": "Mn2NbAl, with Mn2NbAl at 2.20 Å beneath it as cut"}, "method": {"name": "r²SCAN on a slab", "program": "dft", "known_error": "In our r²SCAN tests on four faces of Fe and Ni, work functions were 0.25 to 1.0 eV too low, and Fe's mean surface energy matched measurement; other magnets' are untested."}, "notes": ["The slab was started in the crystal's magnetic order, and no other was tried at the face.", "The surface stress is rough: in our test on one face of a metal, it went from 0.8 to 1.9 N/m with the mesh and the thickness.", "The moments are sizes, for each element's outermost atoms, however deep those lie. Each is within a sphere whose radius is about 0.4 of its atom's shortest bond, so a change in that bond at the face changes the value by that alone.", "The cut breaks 14.6 Mn–Al (2.69 Å), 14.6 Mn–Mn (3.11 Å), 14.6 Mn–Nb (2.69 Å) and 14.6 Nb–Al (3.11 Å) bonds per nm², for the two new faces together.", "The slab is bare and stoichiometric. A learned potential (PET-OMat) chose its cut and starting positions, from which r²SCAN relaxed it. A reconstruction may have been missed, and no other thickness was tried.", "The remaining notes are on the crystal's structure and ground state.", "r²SCAN can give a metal moments that are too large, or that the real one lacks, and can choose the wrong order.", "r²SCAN's large moments on Mn made several metals' volumes over 5% too large in our tests."], "values": {"surface_energy_J_per_m2": 1.81, "work_function_eV": 4.32, "tensile_surface_stress_averaged_over_directions_N_per_m": 0.9, "outer_atoms_move_out_from_slab_middle_A": {"Mn": -0.04, "Nb": 0.0, "Al": -0.1}, "moment_within_spheres_of_topmost_atoms_μB": {"Mn": 3.66, "Nb": 1.14}, "their_moment_within_spheres_in_the_crystal_μB": {"Mn": 3.3, "Nb": 0.99}}, "structure": {"cell": {"a": 6.22}, "sites": [["Mn", "8c", 0.25, 0.25, 0.25], ["Nb", "4a", 0, 0, 0], ["Al", "4b", 0.5, 0.5, 0.5]], "relaxed_in": "r²SCAN", "starting_structure": "a calculated one from the Open Quantum Materials Database", "slab": {"atoms": 20, "thickness_A": 11.0, "surface_cell": {"a": 4.4, "b": 6.22, "gamma": 90.0}}}, "ground_state": {"method": "r²SCAN", "program": "dft", "energy_above_hull_meV_per_atom": 0, "magnetic_order": "ferrimagnetic"}, "run_times": {"this_property": ["The learned potential PET-OMat, first guess at the structure, which DFT may not use (4 atoms): 9 s on 4 vCPUs (AMD EPYC).", "The learned potential PET-OMat, screening and relaxations of candidate slabs, 3 runs (at most 96 atoms): from 17 s (1 face) to 2.0 min (8 faces) on 16 vCPUs (AMD EPYC), summing to 2.6 min.", "r²SCAN relaxation in a fixed cell, 3 runs (spin-polarised, cell with vacuum, 5 steps): from 19 s (16 atoms, 81 k-points) to 28 s (20 atoms, 54 k-points) on 16 vCPUs, summing to 69 s.", "r²SCAN single point, 3 runs (spin-polarised, cell with vacuum): from 14 s (12 atoms, 169 k-points) to 49 s (16 atoms, 169 k-points) on 16 vCPUs, summing to 91 s.", "r²SCAN single point, 3 runs (4 atoms, spin-polarised): from 54 s (3,211 k-points) to 1.8 min (3,510 k-points) on 4 vCPUs (AMD EPYC), summing to 3.6 min.", "Together these used 1.7 vCPU-hours.", "These runs were for 3 cuts of its faces together."]}}